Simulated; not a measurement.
{"formula": "BaAgP0.233Sb0.767", "space_group": "P6_3/mmc", "property": "random alloy", "of": {"alloy": "BaAgP1-xSbx", "x": 0.767}, "method": {"name": "r²SCAN+rVV10 on a special quasirandom cell of 90 atoms, at 0 K and without the entropy of mixing; the gap is HSE06's without spin–orbit coupling, self-consistent on one k-point, plus what a dense mesh adds in the end members, and with degenerate band edges averaged", "program": "The DFT code, and icet 4.0 for the arrangement", "known_error": "In our tests on 80 compounds of Cu or Ag, HSE06 missed the measured gap by 0.35 eV on average, and was usually too narrow; in 15 alloys, mostly of tetrahedral semiconductors, its bowing was 0.2 eV off on average."}, "notes": ["The distances are means over each shared site's 3 nearest atoms.", "The formation energy is relative to bcc Ba, fcc Ag, rhombohedral Sb and black P (measured enthalpies usually start from red P or else from white P, which lies higher)."], "structure": {"cell": {"a": 4.758, "c": 9.157}, "sites": [["Ba", "2a", 0, 0, 0], ["Ag", "2c", "1/3", "2/3", 0.25], [{"P": 0.233, "Sb": 0.767}, "2d", "1/3", "2/3", 0.75]], "relaxed_in": "r²SCAN+rVV10", "starting_structure": "one between the relaxed BaAgP and BaAgSb, both begun in the structure of BaAgP, which is a measured one from the Crystallography Open Database"}, "values": {"band_gap_eV": 0.58, "band_gap_with_spin_orbit_eV": null, "gap_type": "indirect", "valence_top_at": "Γ", "conduction_bottom_at": "M", "least_direct_gap_eV": 1.11, "bowing_at_this_x_eV": -0.1, "end_members_gaps_in_this_structure_eV": {"BaAgP": 0.75, "BaAgSb": 0.5}, "mixing_energy_meV_per_atom": 13.6, "interaction_parameter_eV_per_shared_site": 0.228, "formation_energy_eV_per_atom": -0.904, "density_g_per_cm3": 6.4, "volume_Å3_per_atom": 29.92, "volume_above_vegards_law_percent": 0.4, "mean_nearest_neighbour_distances_Å": {"Ag–P": 2.6, "Ag–Sb": 2.8}}, "ground_state": {"method": "r²SCAN+rVV10", "program": "dft", "energy_above_hull_meV_per_atom": 14}, "notes_on_the_results": {"notes": ["The gap with spin–orbit coupling has no value, since the coupling may have inverted r²SCAN+rVV10's bands, whose gap is 0.31 eV without it. Taken as it stands, the coupling's change of −0.12 eV would give 0.46 eV.", "The structure is the supercell's average, in BaAgP's symmetry, and the atoms lie up to 0.23 Å from its sites. A learned potential took the relaxation's first steps, and DFT finished it."]}, "run_times": {"this_property": ["r²SCAN+rVV10 single point, 3 runs (6 atoms): from 3 s (75 k-points, spin-polarised) to 11 s (405 k-points) on 4 vCPUs, summing to 21 s.", "r²SCAN+rVV10 relaxation (6 atoms, 196 k-points, 4 steps): 8 s on 4 vCPUs (Intel Xeon 6975P-C).", "r²SCAN+rVV10 single point with band energies, 2 runs (6 atoms, 196 k-points): 9 s (bands at 8 k-points) and 13 s (bands at 77 k-points) on 4 vCPUs (Intel Xeon Platinum 8259CL).", "The learned potential PET-MAD, first guess at the structure, which DFT may not use (6 atoms): 11 s on 4 vCPUs (AMD EPYC).", "r²SCAN+rVV10 single point, 6 runs (6 atoms): from 5 s (75 k-points, light settings) to 12 s (120 k-points) on 4 vCPUs (AMD EPYC), summing to 47 s.", "r²SCAN+rVV10 relaxation (6 atoms, 144 k-points, 5 steps): 12 s on 4 vCPUs (AMD EPYC).", "r²SCAN+rVV10 relaxation (90 atoms, 2×2×2 k-mesh, 4 steps): 2.1 min on 16 vCPUs (AMD EPYC).", "r²SCAN+rVV10 single point with band energies, 5 runs (6 atoms): from 6 s (15 k-points, bands at 2 k-points) to 16 s (196 k-points, bands at 84 k-points) on 4 vCPUs (AMD EPYC), summing to 48 s.", "r²SCAN+rVV10 single point with band energies (90 atoms, 1 k-point, bands at 4 k-points): 53 s on 16 vCPUs (AMD EPYC).", "The learned potential PET-MAD, relaxations of the shaken end members, with the choice of their supercell (90 atoms): 38 s on 4 vCPUs (AMD EPYC).", "HSE06 single point with band energies, 4 runs (6 atoms, bands at 2 k-points): from 20 s to 37 s (both of those: 108 k-points) on 16 vCPUs (AMD EPYC), summing to 1.8 min.", "icet and the learned potential PET-MAD, search for a special quasirandom structure, and its relaxation to start DFT from (90 atoms): 37 s on 4 vCPUs (AMD EPYC).", "r²SCAN+rVV10+SOC single point with band energies, 2 runs (6 atoms, 15 k-points, bands at 2 k-points): 9 to 13 s each on 4 vCPUs (AMD EPYC).", "r²SCAN+rVV10+SOC single point with band energies (90 atoms, 1 k-point, bands at 2 k-points): 2.4 min on 16 vCPUs (AMD EPYC).", "HSE06 single point with unfolded bands (90 atoms, 1 k-point, bands at 2 k-points): 36 min on 32 vCPUs (AMD EPYC).", "Together these used 22 vCPU-hours.", "Its runs, timed or not, include those on its pure end members."]}}